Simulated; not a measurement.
{"material": "Ti6O", "space_group": "P-31c (163)", "method": "Plane-wave PAW DFT in our DFT code, on a perfect, fully ordered crystal, which may really be disordered, or stable only at another pressure or temperature. The main method, r²SCAN, relaxed it at 0 K within its space group, and searched its primitive cell for a lower electronic or magnetic state. Its Fermi surface is in r²SCAN, PBEsol, LAK (the meta-GGA of Lebeda, Aschebrock and Kümmel) and HSE06, all from that structure and any moments, with no further search. Spin–orbit coupling is left out unless it's named. The interpolated bands were cut into sheets at a row of energies, for a thermal mean at 295 K, and Chambers's formula was summed over the electrons' semiclassical orbits on them, without magnetic breakdown. Except in any section on phonons, the scattering isn't calculated. Every state is assumed to have either the same mean free path λ or the same relaxation time, whose size then cancels from the weak-field Hall coefficient. In r²SCAN, PBEsol, LAK and HSE06 the sheets are the program's coarser ones, since the run with the usual ones failed. The Hall tensors for assumed scattering in r²SCAN, PBEsol, LAK and HSE06, at 295 K, and any bands' parts of them, come instead from further runs, in which our own code summed the weak-field limit of Chambers's formula over the sheets' triangles, with no orbits. Those sheets were cut at the usual accuracy.", "definitions": "The Hall tensor R is that of E = (R B) × J, and is negative for electrons. Its mean is a third of its trace. The Hall density is 1/|eR|, from that mean, and counts the carriers only for a single round pocket. ρλ is the resistivity times an equal path, and its mean is that of the mean conductivity. The Hall mobility is the size of the mean R over the mean resistivity, so in an anisotropic metal it mixes directions. It's left out where the anisotropy is extreme, or puts it above the mobility for every choice of axes. The ballistic conductance is per area of the named plane. x lies along a, y in the plane of a and b, and z at right angles to both.", "tests": "Our tests, as shares of a Hall tensor's largest component (or of 0.5e-10 m³/C, if that is more), for assumed scattering: in the main method, finer meshes and sheets moved about 4,000 metals' tensors at 0 K by a median 0.3%, about one in 100 by over 10%, and the worst by 56%. Our own sum over the triangles stands in for the orbits where the usual sheets failed, where ρλ differs over tenfold between directions, or where the tensors at 0 and 295 K lie very far apart. In PBEsol, VASP with BoltzTraP2 repeated 131 cells of up to 8 atoms within a median 2.5% for equal paths and 5% for equal times, though a tenth were over about 20% off, and the worst 73%. The finer settings moved the mean transverse magnetoresistance at 100 T nm by a median 0.3% of itself and up to 20%, where it's over 0.001%. HSE06's k-mesh is twice as coarse as the others', and neither it nor the phonons' meshes were tested.", "lab_check": "Our Hall coefficients missed their lab check, which was fixed beforehand for equal paths. In 15 nonmagnetic compounds at room temperature, two of them silicides and none an aluminide, the main method's differed from the measured ones by a median 59%, with one sign wrong, and 5 of 14 elements' signs were wrong too. For equal times the compounds' differed by 57%, with no sign wrong. With the phonons' own scattering they differed by 39%, with no sign wrong, in the 14 that gave a value. Most of the measurements are of films or were read off figures, and three doubtful ones were left out. Other studies of three of our worst misses, which we looked for only afterwards, differ from those used by up to tenfold and lie nearer to ours, so these figures may overstate our errors up to twofold.", "series": ["The O–Ti system: Hall coefficients"], "doubts": ["Some of these results are doubtful; see the notes after them."], "with_the_phonons'_scattering": "Its phonons weren't calculated, so its stability is unchecked too.", "Hall_coefficient_at_295_K_for_assumed_scattering_1e-10_m3_C": {"r²SCAN": {"equal_mean_free_paths": {"field along a": 6.37, "field along c": -5.16, "mean": 2.53}, "equal_relaxation_times": {"field along a": 3.47, "field along c": -5.66, "mean": 0.424}}, "PBEsol": {"equal_mean_free_paths": {"field along a": 5.97, "field along c": -5.25, "mean": 2.23}, "equal_relaxation_times": {"field along a": 3.34, "field along c": -5.78, "mean": 0.301}}, "LAK": {"equal_mean_free_paths": {"field along a": 6.42, "field along c": -4.9, "mean": 2.65}, "equal_relaxation_times": {"field along a": 3.6, "field along c": -4.94, "mean": 0.749}}, "HSE06": {"equal_mean_free_paths": {"field along a": 6.33, "field along c": -5.26, "mean": 2.47}, "equal_relaxation_times": {"field along a": 3.99, "field along c": -4.65, "mean": 1.11}}}, "its_mean_for_equal_paths": {"sign": "All 4 methods with a value have it positive, though they share that assumption.", "range_across_methods_1e-10_m3_C": 0.42, "as_percent_of_their_mean_size": 17.0}, "from_that_mean": {"r²SCAN": {"sign": "as of holes", "Hall_density_1e22_per_cm3": 2.47, "Hall_density_per_atom": 0.376, "Hall_mobility_for_each_nm_of_path_cm2_V_s": 1.03}, "PBEsol": {"sign": "as of holes", "Hall_density_1e22_per_cm3": 2.79, "Hall_density_per_atom": 0.425, "Hall_mobility_for_each_nm_of_path_cm2_V_s": 0.887}, "LAK": {"sign": "as of holes", "Hall_density_1e22_per_cm3": 2.36, "Hall_density_per_atom": 0.359, "Hall_mobility_for_each_nm_of_path_cm2_V_s": 1.11}, "HSE06": {"sign": "as of holes", "Hall_density_1e22_per_cm3": 2.53, "Hall_density_per_atom": 0.385, "Hall_mobility_for_each_nm_of_path_cm2_V_s": 0.979}}, "by_band_in_r²SCAN_for_equal_paths": {"about": "The bands near the Fermi level, upwards in energy, but for those with next to no part. Two that a screw axis sticks together on a face of the zone count as one.", "bands": [{"percent_of_the_conductivity": 21.2, "part_of_the_mean_Hall_coefficient_1e-10_m3_C": 3.69}, {"percent_of_the_conductivity": 37.0, "part_of_the_mean_Hall_coefficient_1e-10_m3_C": 3.79}, {"percent_of_the_conductivity": 26.8, "part_of_the_mean_Hall_coefficient_1e-10_m3_C": -2.73}, {"percent_of_the_conductivity": 15.1, "part_of_the_mean_Hall_coefficient_1e-10_m3_C": -2.22}]}, "magnetoresistance": {"about": "The rise of the resistivity in a field, in % and to no finer than 0.001, for equal paths. It depends only on the field times the path. A mean is over fields and currents along x, y and z. These values have no lab check.", "transverse_mean": {"r²SCAN": {"100 T nm": 3.1, "1000 T nm": 51.0}, "PBEsol": {"100 T nm": 3.3, "1000 T nm": 59.0}, "LAK": {"100 T nm": 2.8, "1000 T nm": 48.0}, "HSE06": {"100 T nm": 2.9, "1000 T nm": 50.0}}, "longitudinal_mean": {"r²SCAN": {"100 T nm": 1.6, "1000 T nm": 22.0}, "PBEsol": {"100 T nm": 1.8, "1000 T nm": 27.0}, "LAK": {"100 T nm": 1.4, "1000 T nm": 20.0}, "HSE06": {"100 T nm": 1.3, "1000 T nm": 18.0}}, "in_r²SCAN_at_100_T_nm": {"field along x": {"current along x": 2.1, "current along y": 5.1, "current along z": 3.0}, "field along y": {"current along x": 5.0, "current along y": 2.2, "current along z": 3.0}, "field along z": {"current along x": 1.1, "current along y": 1.1, "current along z": 0.44}}}, "Fermi_surface": {"r²SCAN": {"rho_lambda_1e-16_ohm_m2": {"along a": 26.0, "along c": 22.1, "mean": 24.6}, "mean_speed_1e5_m_s": 2.36, "ballistic_conductance_1e15_S_m2": {"(0001)": 0.333, "(10-10)": 0.295, "(11-20)": 0.296, "(10-11)": 0.3}}, "PBEsol": {"rho_lambda_1e-16_ohm_m2": {"along a": 28.1, "along c": 20.8, "mean": 25.2}, "mean_speed_1e5_m_s": 2.07, "ballistic_conductance_1e15_S_m2": {"(0001)": 0.341, "(10-10)": 0.278, "(11-20)": 0.28, "(10-11)": 0.288}}, "LAK": {"rho_lambda_1e-16_ohm_m2": {"along a": 24.6, "along c": 22.5, "mean": 23.8}, "mean_speed_1e5_m_s": 2.5, "ballistic_conductance_1e15_S_m2": {"(0001)": 0.335, "(10-10)": 0.31, "(11-20)": 0.311, "(10-11)": 0.311}}, "HSE06": {"rho_lambda_1e-16_ohm_m2": {"along a": 25.7, "along c": 24.2, "mean": 25.2}, "mean_speed_1e5_m_s": 3.19, "ballistic_conductance_1e15_S_m2": {"(0001)": 0.316, "(10-10)": 0.296, "(11-20)": 0.297, "(10-11)": 0.295}}}, "at_0_K": {"Hall_coefficient_1e-10_m3_C": {"r²SCAN": {"equal_mean_free_paths": {"field along a": 3.07, "field along c": -5.35, "mean": 0.263}, "equal_relaxation_times": {"field along a": 4.71, "field along c": -5.41, "mean": 1.34}}}, "largest_change_of_a_component_with_finer_meshes_and_sheets_in_r²SCAN": {"equal_mean_free_paths": {"1e-10_m3_C": 0.005, "percent_of_the_largest_component": 0.1}, "equal_relaxation_times": {"1e-10_m3_C": 0.036, "percent_of_the_largest_component": 0.7}}}, "copper_calculated_likewise": {"Hall_coefficient_at_295_K_1e-10_m3_C": {"with_the_phonons'_scattering": {"r²SCAN": -0.399, "PBEsol": -0.389, "RPBE": -0.477}, "equal_mean_free_paths": {"r²SCAN": -0.357, "PBEsol": -0.358, "LAK": -0.35, "HSE06": -0.375}, "equal_relaxation_times": {"r²SCAN": -0.452, "PBEsol": -0.453, "LAK": -0.444, "HSE06": -0.472}}, "transverse_magnetoresistance_at_100_T_nm_percent": {"r²SCAN": 0.027, "PBEsol": 0.027, "LAK": 0.027, "HSE06": 0.028}}, "structure_in_r²SCAN": {"conventional_cell": {"lengths_A": [5.103, 5.103, 9.4487], "angles_deg": [90.0, 90.0, 120.0]}, "primitive_vectors_A": [[5.103, 0.0, 0.0], [-2.5515, 4.4194, 0.0], [0.0, 0.0, 9.4487]], "fractional_sites": [["Ti", 0.9949, 0.3317, 0.6191], ["Ti", 0.6683, 0.6632, 0.6191], ["Ti", 0.3368, 0.0051, 0.6191], ["Ti", 0.6683, 0.0051, 0.8809], ["Ti", 0.3368, 0.3317, 0.8809], ["Ti", 0.9949, 0.6632, 0.8809], ["Ti", 0.0051, 0.6683, 0.3809], ["Ti", 0.3317, 0.3368, 0.3809], ["Ti", 0.6632, 0.9949, 0.3809], ["Ti", 0.3317, 0.9949, 0.1191], ["Ti", 0.6632, 0.6683, 0.1191], ["Ti", 0.0051, 0.3368, 0.1191], ["O", 0.3333, 0.6667, 0.25], ["O", 0.6667, 0.3333, 0.75]]}, "notes_on_the_results": {"doubts": ["In HSE06 the program warned of a possible lower state, with a gap or unpaired spins, though true metals can get that warning too. None was searched for.", "In r²SCAN its bands' parts of the mean Hall coefficient for equal paths nearly cancel, so unequal scattering could change even its sign."]}, "run_times": ["r²SCAN relaxation of the crystal, with a search for lower electronic states, in our DFT code (14 atoms): 250 s on 32 vCPUs (AMD EPYC).", "r²SCAN Fermi sheets at 295 K, with their orbits in a magnetic field, in our DFT code, in which at least one calculation stopped for want of memory: 204 s on 16 vCPUs (Intel Xeon).", "r²SCAN Fermi sheets at 295 K, with their orbits in a magnetic field, in our DFT code (14 atoms): 92 s on 16 vCPUs (Intel Xeon).", "r²SCAN Fermi sheets at 0 K, with their orbits in a magnetic field, in our DFT code, 2 runs (14 atoms): 30 to 246 s each on 16 vCPUs (AMD EPYC, Intel Xeon).", "PBEsol Fermi sheets at 295 K, with their orbits in a magnetic field, in our DFT code, in which at least one calculation stopped for want of memory: 110 s on 16 vCPUs (AMD EPYC).", "PBEsol Fermi sheets at 295 K, with their orbits in a magnetic field, in our DFT code (14 atoms): 78 s on 16 vCPUs (Intel Xeon).", "LAK Fermi sheets at 295 K, with their orbits in a magnetic field, in our DFT code, in which at least one calculation stopped for want of memory: 167 s on 16 vCPUs (Intel Xeon).", "LAK Fermi sheets at 295 K, with their orbits in a magnetic field, in our DFT code (14 atoms): 36 s on 16 vCPUs (AMD EPYC).", "HSE06 Fermi sheets at 295 K, with their orbits in a magnetic field, in our DFT code, in which at least one calculation stopped for want of memory: 841 s on 16 vCPUs (Intel Xeon).", "HSE06 Fermi sheets at 295 K, with their orbits in a magnetic field, in our DFT code (14 atoms): 67 s on 16 vCPUs (AMD EPYC).", "r²SCAN Fermi sheets at 295 K, for the sum over their triangles, in our DFT code (14 atoms): 216 s on 16 vCPUs (AMD EPYC).", "PBEsol Fermi sheets at 295 K, for the sum over their triangles, in our DFT code, 2 runs (14 atoms): 241 to 600 s each on 16 vCPUs (Intel Xeon).", "LAK Fermi sheets at 295 K, for the sum over their triangles, in our DFT code, 2 runs (14 atoms): 41 to 155 s each on 16 vCPUs (AMD EPYC).", "HSE06 Fermi sheets at 295 K, for the sum over their triangles, in our DFT code, 2 runs (14 atoms): 170 to 957 s each on 16 vCPUs (AMD EPYC, Intel Xeon)."]}